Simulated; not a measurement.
{"formula": "Ti2RuRh", "space_group": "Fm-3m", "property": "Mössbauer parameters", "of": {"nucleus": "99Ru"}, "method": {"name": "r²SCAN", "program": "dft", "known_error": "In our tests its isomer shifts missed 11 measured ones by 0.06 mm/s on average, of a range of 1.9."}, "notes": ["The parameters are for atoms at rest. Velocities are for the γ ray of 89.4 keV.", "The isomer shift is against Ru metal, from the density at the nucleus by a straight line that is fitted to the measured shifts of 11 sites. Four of those are complex ions, which we calculated in salts of our own choice."], "values": {"sites": {"Ru": {"isomer_shift_mm_per_s": 0.03, "quadrupole_coupling_mm_per_s": 0}}}, "structure": {"cell": {"a": 6.15}, "sites": [["Ti", "8c", 0.25, 0.25, 0.25], ["Ru", "4a", 0, 0, 0], ["Rh", "4b", 0.5, 0.5, 0.5]], "relaxed_in": "r²SCAN", "starting_structure": "a calculated one from the Materials Project"}, "ground_state": {"method": "r²SCAN", "program": "dft", "energy_above_hull_meV_per_atom": 31, "magnetic_order": "none"}, "notes_on_the_results": {"notes": ["By Löwdin's projections, Ru's d orbitals hold 7.47 electrons. These counts move charge from anions to cations, so they compare only between sites with like neighbours, and to about 0.03 electron."]}, "run_times": {"this_property": ["r²SCAN single point with electric field gradients, 2 runs (4 atoms): 10 s (19×19×19 k-mesh) and 23 s (26×26×26 k-mesh) on 4 vCPUs.", "r²SCAN single point (4 atoms, 15×15×15 k-mesh): 15 s on 4 vCPUs (Intel Xeon).", "Together these used 3.2 vCPU-minutes."]}}